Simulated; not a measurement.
{"formula": "SrCN2", "space_group": "Pnma", "property": "refractive index and optical absorption", "method": {"name": "r²SCAN by independent particles, moved to HSE06's gap, without excitons, local fields, phonons or spin–orbit coupling", "program": "dft", "known_error": "In our tests on 54 crystals with direct gaps over 1.2 eV, it missed the refractive index measured below the gap by 3% on average, while Abbe numbers were about a quarter too high, and absorption near the edge was often only half the measured."}, "notes": ["Local fields, which are strong in a molecule or a molecular ion, would lower the index most along its bonds, and can halve the birefringence.", "The remaining notes are on the crystal's structure and ground state.", "The gap in r²SCAN is typically 20 to 30% too narrow, by our tests."], "structure": {"cell": {"a": 12.448, "b": 3.966, "c": 5.401}, "sites": [["Sr", "4c", 0.1308, 0.25, 0.1131], ["C", "4c", 0.377, 0.25, 0.1143], ["N", "4c", 0.3274, 0.25, 0.9168], ["N", "4c", 0.4234, 0.25, 0.3151]], "relaxed_in": "r²SCAN", "starting_structure": "a calculated one from the Materials Project"}, "values": {"refractive_index_at_long_wavelengths": 1.79, "electronic_permittivity": 3.22, "refractive_index_at_589_nm": 1.83, "refractive_index_at_589_nm_by_polarisation": {"along a": 1.77, "along b": 1.63, "along c": 2.05}, "birefringence_at_long_wavelengths": 0.389, "birefringence_at_589_nm": 0.423, "abbe_number": 34, "onset_of_direct_absorption_at_1_per_μm_eV": 5.74, "onset_above_band_gap_eV": 0.9, "onset_of_direct_absorption_at_10_per_μm_eV": 6.04, "direct_absorption_at_589_nm_per_μm": 0, "efficiency_of_an_ideal_solar_cell_0.5_μm_thick_by_direct_absorption_percent": 0.0}, "ground_state": {"method": "r²SCAN", "program": "dft", "energy_above_hull_meV_per_atom": 0, "magnetic_order": "none"}, "notes_on_the_results": {"notes": ["Every transition is moved up by 0.86 eV, which makes the least direct gap 5.47 eV, as in HSE06. The band gap in HSE06 is 4.84 eV, and without phonons nothing is absorbed between the two.", "The transition across r²SCAN's least direct gap, at Γ, is forbidden or nearly so: its Kane energy 2|p|²/m is under 0.01 eV. The first transition at that point whose mean Kane energy is 1 eV or more lies 2.04 eV higher.", "Some polarisation reaches 1 per μm at 5.69 eV, and at 5.80 eV all of them do, a spread of 0.10 eV. By axis, it is first reached at 5.80 eV along a, 5.69 eV along b and 5.71 eV along c.", "Up to 12 eV, the mean ε₂, smoothed, has peaks of 5.2 at 6.7 eV, 2.6 at 10.4 eV and 3.5 at 11.6 eV.", "The onsets share the error of HSE06's gap. In our tests on crystals other than halides to which it gave 4 to 6 eV, HSE06 missed 14 measured band gaps by 0.4 eV on average, nearly always too narrow, and 28 edges of absorption by as much, either way."]}, "run_times": {"this_property": ["HSE06 single point with band energies (16 atoms, 30 k-points, bands at 4 k-points): 15 s on 16 vCPUs (AMD EPYC).", "r²SCAN single point with independent-particle optics, 2 runs (16 atoms, 72 k-points): 12 s (1 k-point for the optics, 54 empty bands) and 2.4 min (75 empty bands) on 4 vCPUs (AMD EPYC).", "Together these used 14 vCPU-minutes."]}}